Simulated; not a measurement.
{"title": "The residual resistivity of TiAl (L10) with vacancies on sites of Al, 5.9 for each 100 of all its sites, which is 12% of its Al sites", "composition, at.%": {"Ti": 53.1, "Al": 46.9}, "the perfect crystal": "TiAl (L10), P4/mmm (123)", "series": ["The residual resistivity of TiAl (L10) with vacancies on sites of Al", "The residual resistivity of TiAl (L10) with defects, about 6 for each 100 of all the crystal's sites", "The residual resistivity of aluminides with vacancies on sites of Al, about 6 for each 100 of all the crystal's sites"], "method": "The Kubo–Greenwood formula, summed by our own script on the levels and velocities of plane-wave PAW DFT in VASP 6.6.1, in r²SCAN, PBEsol and LDA, all on structures that PBEsol relaxed at 400 eV on 2×2×2 k-points. Each method has one self-consistent run on each cell, on 8 other inequivalent k-points, at 400 eV, with a Gaussian smearing of 0.1 eV and the PBE PAW datasets Al and Ti_pv. The runs have no spin, and no moments were tried. A periodic cell conducts perfectly by itself, so each one's conductivity, as a mean over directions, was summed with an added scattering rate η of 0.1 to 0.5 eV (a Lorentzian's half width), and fitted to 1/(ρ + aη) + cη. The result is the cells' mean ρ, and the extrapolation is our own. The atoms are at rest, so it leaves out phonons, as well as grain boundaries, surfaces, spin–orbit coupling and localisation beyond the cell.", "structures found by": "Three supercells of different shapes each had 102 Ti and 102 Al sites. In each, 12 random Al atoms were taken out. Each cell was shaken and relaxed on the learned potential PET-MAD, and PBEsol then relaxed its atoms and its cell. The disorder is frozen in, and wasn't annealed. We didn't calculate whether the crystal would hold so much, or would hold it in this form, so a real film may instead have other defects, clusters or a second phase.", "our tests": "We compared about 680 of our results with about 3 defects for each 100 sites, in PBEsol, with the dilute limit by another method and program, which they needn't match exactly. In hosts with ample carriers, about 530 defects with no spin gave a median of 0.99 times that limit, with four fifths between 0.78 and 1.22 times, and all between 0.3 and 2.5. Another 70 weak scatterers, whose limit is under 5 µΩ·cm, gave 0.8 to 2.3 times, and 34 that were run with spin 0.2 to 1.9. In semimetals and other hosts with few carriers, 46 gave 0.1 to 3.3 times. That leaves out the cases that we call unresolved and ten whose guests lay in another place, and no larger amount was compared. The functionals share these errors, so their spread is no bound on them.", "lab check": "This method narrowly passed its lab check on crystals. r²SCAN (or PBEsol, for three with moments) was off by a factor of 1.32 on average, where our limit for passing is 1.35, against the measured residual resistivities of 21 crystals with 2 to 26% of vacancies or solutes. It gave 0.6 to 1.3 times the measured value, but 3.5 times for one nitride whose perfect crystal is unstable. It put in the right order all ten pairs that differ only in amount, and whose measured values differ by over 20%. None had interstitials or exchanged atoms, and none was of NiAl, TiN, Ru, Mo, Rh or Ir.", "doubts": ["These cells have no spin, though r²SCAN gives their host or guest moments in some of our other runs. So r²SCAN's value may not be for its own lowest state."], "results": {"r²SCAN": {"the residual resistivity, in µΩ·cm": 45.0, "the same from each cell alone, µΩ·cm": [48.9, 45.6, 40.3], "the same from η of 0.2 to 0.6 eV, µΩ·cm": 52.9, "the same for the perfect crystal, which should give zero, µΩ·cm": 2.1, "states at the Fermi level, per eV and atom": 0.86, "the perfect crystal's states there": 0.75}, "PBEsol": {"the residual resistivity, in µΩ·cm": 42.5, "the same from each cell alone, µΩ·cm": [45.7, 42.8, 39.0], "the same from η of 0.2 to 0.6 eV, µΩ·cm": 50.5, "the same for the perfect crystal, which should give zero, µΩ·cm": 2.7, "states at the Fermi level, per eV and atom": 0.98, "the perfect crystal's states there": 0.89}, "LDA": {"the residual resistivity, in µΩ·cm": 41.9, "the same from each cell alone, µΩ·cm": [44.8, 42.2, 38.6], "the same from η of 0.2 to 0.6 eV, µΩ·cm": 49.9, "the same for the perfect crystal, which should give zero, µΩ·cm": 2.8, "states at the Fermi level, per eV and atom": 0.99, "the perfect crystal's states there": 0.91}}, "the methods' range, as % of their mean": 7, "the resistivity over the number of defects for each 100 of all the sites, µΩ·cm": {"r²SCAN": 7.6, "PBEsol": 7.2, "LDA": 7.1}, "the relaxed cells, in PBEsol": {"density, g/cm³": 3.84, "the perfect crystal's density, g/cm³": 3.94, "swelling over the perfect crystal with as many sites, % by volume (unsure by 0.5 points or more)": -1.9, "the largest principal strain of any cell against the perfect crystal, at equal volumes, % (unsure by up to 2 points)": 2.1, "rms move of the atoms from their sites, Å": 0.08, "shortest and typical distance from an atom of the first element to the nearest of the second, Å": {"Al–Al": [2.69, 2.78], "Al–Ti": [2.69, 2.77], "Ti–Ti": [2.72, 2.78]}}, "the first cell": {"vectors, Å": [[-0.006, 11.2, -7.901], [-14.005, -2.79, -3.945], [-5.61, 8.398, 11.844]], "atoms, Å": [["Al", -16.82, 13.93, -3.92], ["Al", -16.74, 5.59, 0.12], ["Al", -16.82, 5.64, 7.83], ["Al", -16.77, 8.39, 0.11], ["Al", -16.91, 8.49, 3.93], ["Al", -16.79, 11.18, -3.9], ["Al", -16.81, 11.21, 0.08], ["Al", -16.83, 11.24, 3.91], ["Al", -16.83, 14.05, 0.01], ["Al", -14.01, 0.03, -4.01], ["Al", -13.99, 0.01, -0.01], ["Al", -14.02, 2.84, -4.01], ["Al", -13.97, 2.82, 0.06], ["Al", -13.99, 13.89, -3.89], ["Al", -14.1, 5.68, -7.94], ["Al", -14.0, 5.61, -3.97], ["Al", -14.0, 5.59, 0.14], ["Al", -14.04, 5.64, 7.78], ["Al", -14.06, 8.43, -7.93], ["Al", -13.98, 8.38, -3.93], ["Al", -13.98, 8.36, 0.16], ["Al", -14.03, 8.42, 7.74], ["Al", -13.97, 11.15, -3.9], ["Al", -13.99, 11.17, 0.1], ["Al", -14.07, 11.3, 3.92], ["Al", -14.02, 14.03, -0.02], ["Al", -14.01, 14.07, 3.89], ["Al", -11.21, 0.03, -4.05], ["Al", -11.19, 0.01, -0.02], ["Al", -11.22, 2.84, -4.03], ["Al", -11.19, 2.78, 0.04], ["Al", -11.17, 13.92, -3.87], ["Al", -11.22, 5.63, -4.0], ["Al", -11.21, 5.57, 0.1], ["Al", -11.09, 5.55, 4.0], ["Al", -11.26, 5.63, 7.8], ["Al", -11.21, 8.38, -3.95], ["Al", -11.21, 8.35, 0.13], ["Al", -11.08, 8.35, 3.97], ["Al", -11.25, 8.42, 7.76], ["Al", -11.19, 11.13, -3.9], ["Al", -11.2, 11.15, 0.1], ["Al", -11.22, 14.0, -0.02], ["Al", -11.24, 14.07, 3.88], ["Al", -8.4, 0.02, -0.01], ["Al", -8.43, 2.83, -4.05], ["Al", -8.41, 2.79, 0.02], ["Al", -8.39, 13.93, -3.88], ["Al", -8.43, 5.64, -3.99], ["Al", -8.39, 5.58, 0.07], ["Al", -8.39, 8.47, -7.95], ["Al", -8.43, 8.42, -3.94], ["Al", -8.39, 8.37, 0.08], ["Al", -8.4, 8.4, 3.96], ["Al", -8.39, 8.41, 7.82], ["Al", -8.4, 11.22, 3.91], ["Al", -8.45, 11.21, 7.83], ["Al", -8.39, 13.97, 0.0], ["Al", -8.43, 14.04, 3.9], ["Al", -8.44, 16.83, 3.86], ["Al", -5.63, 0.03, -0.05], ["Al", -5.64, 2.82, -4.06], ["Al", -5.63, 2.81, -0.01], ["Al", -5.6, 13.97, -3.9], ["Al", -5.63, 5.63, -3.99], ["Al", -5.61, 5.59, 0.05], ["Al", -5.53, 5.55, 4.0], ["Al", -5.62, 16.78, -0.02], ["Al", -5.64, 8.45, -7.97], ["Al", -5.63, 8.42, -3.94], ["Al", -5.59, 8.37, 0.08], ["Al", -5.62, 8.41, 7.84], ["Al", -5.62, 11.18, -3.92], ["Al", -5.58, 11.17, 0.06], ["Al", -5.61, 11.22, 3.98], ["Al", -5.65, 11.21, 7.86], ["Al", -5.59, 13.98, 0.02], ["Al", -5.63, 14.02, 3.98], ["Al", -5.62, 16.83, 3.92], ["Al", -2.84, 0.03, -0.07], ["Al", -2.82, 2.82, -0.04], ["Al", -2.79, 13.98, -3.94], ["Al", -2.86, 5.63, -3.99], ["Al", -2.81, 5.61, 0.0], ["Al", -2.75, 5.6, 4.01], ["Al", -2.84, 8.43, -3.97], ["Al", -2.8, 8.39, 0.04], ["Al", -2.82, 11.2, -3.96], ["Al", -2.8, 11.18, 0.07], ["Al", -5.61, 8.42, 11.79], ["Ti", -15.43, 4.2, 5.87], ["Ti", -15.4, 6.98, 2.19], ["Ti", -15.45, 7.0, 5.76], ["Ti", -9.79, -1.36, -2.04], ["Ti", -15.4, 9.79, 2.05], ["Ti", -15.43, 9.81, 5.82], ["Ti", -15.41, 12.57, -1.89], ["Ti", -15.44, 12.68, 1.97], ["Ti", -9.84, 4.29, -6.0], ["Ti", -15.42, 15.48, 1.93], ["Ti", -12.6, 1.43, -2.02], ["Ti", -12.57, 12.55, -5.89], ["Ti", -12.6, 4.21, -1.97], ["Ti", -12.6, 4.18, 2.14], ["Ti", -12.64, 4.2, 5.85], ["Ti", -12.63, 7.01, -5.99], ["Ti", -12.61, 6.97, -1.92], ["Ti", -12.61, 6.97, 2.16], ["Ti", -12.66, 7.0, 5.75], ["Ti", -12.64, 7.06, 9.77], ["Ti", -12.59, 9.76, -5.98], ["Ti", -12.59, 9.73, -1.89], ["Ti", -12.58, 9.77, 2.18], ["Ti", -12.62, 9.81, 5.72], ["Ti", -7.03, 1.43, -2.05], ["Ti", -12.59, 12.53, -1.89], ["Ti", -12.6, 12.62, 1.98], ["Ti", -12.63, 12.64, 5.84], ["Ti", -12.64, 15.46, 1.88], ["Ti", -7.03, 7.05, -5.95], ["Ti", -9.8, 1.41, -2.05], ["Ti", -9.78, 12.54, -5.85], ["Ti", -9.82, 4.21, -1.99], ["Ti", -9.78, 4.13, 2.06], ["Ti", -9.77, 15.36, -1.93], ["Ti", -9.83, 7.06, -6.0], ["Ti", -9.82, 6.98, -1.93], ["Ti", -9.76, 6.94, 2.04], ["Ti", -9.72, 6.94, 5.94], ["Ti", -9.84, 7.03, 9.76], ["Ti", -9.82, 9.78, -5.95], ["Ti", -9.81, 9.75, -1.88], ["Ti", -9.78, 9.79, 2.0], ["Ti", -9.81, 9.83, 5.86], ["Ti", -4.25, 1.42, -2.07], ["Ti", -9.76, 12.5, -1.91], ["Ti", -9.8, 12.63, 1.97], ["Ti", -9.85, 12.63, 5.82], ["Ti", -9.83, 15.45, 1.86], ["Ti", -4.24, 7.05, -5.98], ["Ti", -7.0, 12.6, -5.89], ["Ti", -7.03, 4.21, -2.01], ["Ti", -7.0, 4.18, 2.06], ["Ti", -7.02, 15.4, -1.96], ["Ti", -7.02, 7.0, -1.94], ["Ti", -6.96, 6.97, 2.1], ["Ti", -6.96, 6.98, 5.82], ["Ti", -7.02, 7.01, 9.81], ["Ti", -7.03, 9.84, -5.9], ["Ti", -7.02, 9.79, -1.9], ["Ti", -6.97, 9.77, 2.02], ["Ti", -6.99, 9.8, 5.85], ["Ti", -7.03, 9.82, 9.83], ["Ti", -7.0, 12.55, -1.92], ["Ti", -7.0, 12.6, 1.96], ["Ti", -7.06, 12.62, 5.92], ["Ti", -1.45, 4.22, -2.04], ["Ti", -7.01, 15.4, 1.95], ["Ti", -7.06, 15.44, 5.89], ["Ti", -1.45, 9.83, -6.02], ["Ti", -4.21, 1.4, 1.97], ["Ti", -4.25, 4.2, -2.0], ["Ti", -4.18, 4.18, 2.0], ["Ti", -4.18, 15.35, -1.95], ["Ti", -4.22, 7.0, -1.95], ["Ti", -4.17, 6.99, 2.06], ["Ti", -4.16, 6.97, 5.97], ["Ti", -18.21, 4.22, 5.87], ["Ti", -4.24, 9.81, -5.98], ["Ti", -4.22, 9.78, -1.93], ["Ti", -4.17, 9.77, 2.09], ["Ti", -4.18, 9.82, 5.94], ["Ti", -18.22, 7.02, 5.85], ["Ti", -4.18, 12.56, -1.94], ["Ti", -4.18, 12.59, 2.05], ["Ti", -18.26, 9.87, 1.99], ["Ti", -12.66, 1.47, -5.98], ["Ti", -4.21, 15.38, 2.02], ["Ti", -18.25, 12.69, 2.04], ["Ti", -12.63, 7.06, -9.88], ["Ti", -1.42, 1.42, 1.92], ["Ti", -15.39, 1.43, -1.98], ["Ti", -15.38, 12.58, -5.9], ["Ti", -1.43, 7.02, -2.02], ["Ti", -15.37, 4.21, -1.95], ["Ti", -15.39, 4.2, 2.15], ["Ti", -15.44, 7.02, -5.89], ["Ti", -15.38, 6.98, -1.91], ["Ti", -15.4, 9.8, -5.9], ["Ti", -15.37, 9.78, -1.88], ["Ti", -12.61, -1.38, -2.0], ["Ti", -12.64, 4.27, -6.06]]}, "run_times": ["relaxations with the learned potential PET-MAD, and not DFT, 4 runs (192 to 204 atoms): 46 to 61 s each on 4 vCPUs (AMD EPYC).", "PBEsol relaxation, in VASP, 4 runs (192 to 204 atoms): 666 to 2,791 s each on 32 vCPUs (AMD EPYC, Intel Xeon).", "r²SCAN single point with optical matrix elements, in VASP, 6 runs (192 to 204 atoms): 2,502 to 5,497 s each on 32 vCPUs (AMD EPYC, Intel Xeon).", "PBEsol single point with optical matrix elements, in VASP, 6 runs (192 to 204 atoms): 1,374 to 3,679 s each on 32 vCPUs (AMD EPYC, Intel Xeon).", "LDA single point with optical matrix elements, in VASP, 6 runs (192 to 204 atoms): 1,421 to 3,594 s each on 32 vCPUs (AMD EPYC, Intel Xeon)."]}